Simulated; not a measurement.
{"title": "Diffusion of Pt through Ta₂N, by Ta vacancies", "series": ["Guests in Ta₂N, on the Ta site", "Pt in conducting nitrides, on a metal's site"], "method": "Plane-wave PAW DFT in our DFT code, in a neutral periodic cell of the ideal crystal, of fixed size, at 0 K, with no zero-point energy or spin–orbit coupling. The learned potential PET-OMat-S 1.0 proposed starting structures, and gives none of the values. r²SCAN relaxed them with quicker settings: a 2×2×2 k-mesh, a smearing of 0.2 eV, coarser grids, larger cores for a host's late metals, and plane waves that fade out around 390 eV. r²SCAN's energies are single points at those structures, on a 6×6×6 mesh (interpolated from a coarser one) with that cutoff at 570 eV and a search for lower electronic and magnetic states, and are extrapolated from a smearing of 0.1 eV to none. PBEsol, RPBE and optB86b-vdW gave single points on the coarse mesh, with spin only where r²SCAN has moments and with those structures stretched to each one's own lattice, and take r²SCAN's correction for the mesh. Tantalum has 13 valence electrons.", "search": "The potential found 26 forms and tried 131 paths between them. r²SCAN then made 20 relaxations, screened the saddles that could matter by single points, and made 27 climbing-image elastic bands, from bent starts. No saddle's vibrations were calculated. The search allows one vacancy, within 5.5 Å of the guest, and at most one host atom on a wrong site, so it leaves out clusters of vacancies. This is diffusion through the perfect lattice, while in a real film grain boundaries are often much faster.", "definitions": "The migration barrier is the highest saddle of the lowest path found on which the guest can travel without end, over the defect's lowest form. The pair has to travel as a whole, so the vacancy must also get round the guest, or leave it and come back. A binding energy is positive where the two attract. The activation energies are the highest saddle over the lone guest on its site, with and without the cost of making the vacancy, and hold at low temperature while few guests are paired. But where a vacancy costs less than the binding energy, most guests on these sites are paired in equilibrium, so the one with equilibrium vacancies counts from the pair, and equals the migration barrier. Clusters aren't allowed for. A guest that prefers another sort of site has to pay that difference too. A removed host atom goes to a reservoir at either of two limits. Each is where the host meets that pure element (body-centred cubic Ta; N₂ gas) or, if that comes first, where the other element's vacancies cost nothing. Each method has its own limits, which are named as in r²SCAN. These are outer bounds, which ignore antisites, the host's other compounds and any that the guest would form. A relaxation volume is by how much the defect would swell the crystal at a fixed shape (which the bulk modulus also assumes), and directions are on the conventional cell's three axes.", "known_errors": "Against measurements, the main method's activation energies with equilibrium vacancies, taken at a pure element's chemical potential or midway between the two and not at these records' narrower limits, were 51% off on average (2.25 eV, and at worst 101% too high, for Mo in MoSi₂) for 10 cases in TiC, ZrC, NbC, NiAl, MoSi₂, TiSi₂, CoSi₂ and TiN, and 9 were too high. That misses our mark for the values. The other functionals erred alike. The cell's size and the search's limits explain a part. The rest, which wasn't tested, is probably that real samples are off stoichiometry, and diffuse by clusters of defects or along boundaries. So diffusion in a real film may be many decades faster. The barrier wasn't checked apart from the other terms. In tests, a final mesh 1.6 times as dense moved 9 barriers by 0.01 eV on average (0.4% of their size, and 0.03 eV at most), and 21 vacancies' formation energies by 0.03 eV on average (1.4% of their size, and 0.13 eV at most). Cells of twice the size moved 14 barriers by 0.09 eV on average (3.0% of their size, and 0.39 eV at most), and 12 vacancies' formation energies by 0.07 eV on average (2.3% of their size, and 0.29 eV at most). VASP in our DFT code's place moved 7 barriers by 0.01 eV on average (0.3% of their size, and 0.02 eV at most), and 4 vacancies' formation energies by 0.01 eV on average (0.3% of their size, and 0.02 eV at most). The search can miss a lower path or form. Of 53 routes that a test searched again, twice as hard and with other potentials, 4 ended with a saddle or a resting form over 0.1 eV lower, and 2 with one that much higher, by up to 23% of the barrier. Binding energies are less sure in proportion. The denser mesh moved 7 of them by 0.03 eV on average (9% of their size, and 0.06 eV at most), and the larger cells moved 10 by 0.04 eV (10%, and 0.14 eV at most).", "doubts": ["Some of these results are doubtful; see the notes after them."], "host": {"name": "Ta₂N", "structure": "ε-Fe₂N type, a hexagonal metal with half its octahedral holes filled", "space_group": "P-31m (162)", "r²SCAN lattice constants, Å": [5.29, 5.29, 4.931], "r²SCAN bulk modulus, GPa": 298, "supercell": "108 sites, at least 11.67 Å from their images", "formation energy, eV per atom": {"r²SCAN": -1.03, "PBEsol": -1.06, "RPBE": -0.78, "optB86b-vdW": -1.03}, "r²SCAN mean Bader charges, e": {"Ta": 0.93, "N": -1.85}, "r²SCAN chemical potentials, in eV from the pure elements'": {"Ta-rich": {"Ta": 0.0, "N": -3.09}, "N-rich": {"Ta": -1.54, "N": 0.0}}}, "values": {"migration barrier, eV": {"r²SCAN": 3.69, "PBEsol": 3.56, "RPBE": 3.4, "optB86b-vdW": 3.54}, "vacancy's formation energy, eV": {"against pure Ta": {"r²SCAN": 2.55, "PBEsol": 2.77, "RPBE": 2.24, "optB86b-vdW": 2.67}, "Ta-rich": {"r²SCAN": 2.55, "PBEsol": 2.77, "RPBE": 2.24, "optB86b-vdW": 2.67}, "N-rich": {"r²SCAN": 1.0, "PBEsol": 1.18, "RPBE": 1.06, "optB86b-vdW": 1.12}}, "activation energy with equilibrium vacancies, eV": {"Ta-rich": {"r²SCAN": 5.72, "PBEsol": 5.86, "RPBE": 5.2, "optB86b-vdW": 5.69}, "N-rich": {"r²SCAN": 4.17, "PBEsol": 4.28, "RPBE": 4.03, "optB86b-vdW": 4.14}}, "binding energy of the lowest pair, eV": {"r²SCAN": 0.52, "PBEsol": 0.47, "RPBE": 0.44, "optB86b-vdW": 0.52}, "activation energy at a fixed concentration of vacancies, eV": {"r²SCAN": 3.17, "PBEsol": 3.1, "RPBE": 2.96, "optB86b-vdW": 3.02}, "r²SCAN binding energy of a pair 4.93 Å apart, partly with the quicker settings, eV": 0.0, "the path's highest hop that moves the guest": {"note": "Only converged hops that the travel needs count here, and not any that merely lead to its start, so the printed path can have a higher one.", "in which": "the guest moves 3.94 Å", "its top over the lowest pair, eV": {"r²SCAN": 1.79, "PBEsol": 1.8, "RPBE": 1.67, "optB86b-vdW": 1.82}}, "directions": "That barrier is for travel along [0 0 1] or any equivalent. A vacancy that goes further than 5.5 Å from the guest wasn't tried, and might open more directions at that barrier.", "migration barrier in all three dimensions (an upper bound), eV": {"r²SCAN": 3.92, "PBEsol": 3.89, "RPBE": 3.61, "optB86b-vdW": 3.84}, "agreement": "r²SCAN, PBEsol, RPBE and optB86b-vdW put the migration barrier from 3.40 to 3.69 eV, a spread of 8% of r²SCAN's value."}, "rates": {"about": "Each is log₁₀ of a rate in s⁻¹, as ν exp(−E/kT) with that functional's energy. ν is 5 THz, the frequency in a sine-shaped well of the limiting hop's r²SCAN height, length and mass. That leaves out the entropy and the number of equivalent hops, which can add two or more decades, and an error of 0.1 eV is 0.75 decades at 400 °C.", "one pair's passages over the highest saddle": {"100 °C": {"r²SCAN": -37.1, "PBEsol": -35.4, "RPBE": -33.2, "optB86b-vdW": -35.1}, "400 °C": {"r²SCAN": -14.9, "PBEsol": -14.0, "RPBE": -12.8, "optB86b-vdW": -13.8}, "800 °C": {"r²SCAN": -4.6, "PBEsol": -4.0, "RPBE": -3.3, "optB86b-vdW": -3.9}}}, "the lowest form, in r²SCAN": {"form": "The guest lies off the sites, 1.33 Å from the nearest. Empty or shared sites: N (1.3 Å from the guest), Ta (1.4 Å from the guest), Ta (1.7 Å from the guest). An atom of N (3.6 Å from the guest) lies off the sites, 2.12 Å from an atom of Ta.", "guest's nearest atoms' distances, Å": {"Ta": [2.47, 2.69, 2.76, 2.93, 3.08, 3.1, 3.13], "N": [2.9, 3.06]}, "guest's Bader charge, e": -1.24, "guest's Bader volume, Å³": 24.0, "guest's moment, μB": 0.0, "relaxation volume, Å³": -2.3, "atoms around the guest (x y z from it, Å)": "Ta -2.46 0.21 0.02; Ta 1.26 0.10 -2.38; Ta 1.23 0.24 2.46; N 2.23 -1.38 -1.24; Ta 2.93 0.17 0.05; N 2.18 1.72 1.29; Ta -1.37 -1.35 2.40; Ta -1.43 -1.34 -2.40; Ta -1.34 1.69 -2.26; N -0.55 -2.93 1.28; Ta -1.42 1.70 2.53"}, "the highest saddle, in r²SCAN": {"on a hop in which": "an atom of Ta moves 1.81 Å", "that atom's nearest atoms' distances, Å": {"N": [2.1, 2.11, 2.69]}, "guest's nearest atoms' distances, Å": {"N": [2.31, 2.43, 2.75], "Ta": [2.62, 2.64, 2.65, 2.76, 2.76, 2.91, 2.97]}, "guest's Bader charge, e": -1.13, "guest's Bader volume, Å³": 18.9, "guest's moment, μB": 0.0, "relaxation volume, Å³": 0.1, "atoms around the guest (x y z from it, Å)": "N -0.58 1.32 -1.80; N 2.27 -0.48 0.73; Ta -1.54 -0.39 2.09; Ta 1.28 1.15 2.00; Ta -2.32 1.18 -0.50; N -0.56 -2.02 -1.77; Ta 0.33 2.70 -0.46; Ta 1.47 -1.46 -1.82; Ta 1.28 -1.91 1.79; Ta -2.24 -1.90 -0.46; Ta 2.92 1.05 -0.47; Ta -1.37 -0.39 -2.87; N -3.17 -0.37 0.74; Ta 1.19 1.17 -3.01; N -0.52 1.17 3.22"}, "path": {"about": "Energies here are r²SCAN's with the quicker settings, over form A, which is the lowest with the final ones. These hops can be repeated without end, and each round advances the guest by 4.93 Å along [0 0 1] on average.", "forms": {"A": {"energy, eV": 0.0, "form": "The guest lies off the sites, 1.33 Å from the nearest. Empty or shared sites: N (1.3 Å from the guest), Ta (1.4 Å from the guest), Ta (1.7 Å from the guest). An atom of N (3.6 Å from the guest) lies off the sites, 2.12 Å from an atom of Ta."}, "B": {"energy, eV": 0.33, "form": "The guest lies off the sites, 0.92 Å from the nearest. Empty sites: Ta (0.9 Å from the guest), Ta (2.3 Å from the guest)."}, "C": {"energy, eV": 0.52, "form": "The guest is on a site of Ta, 0.53 Å from its centre. Empty site: Ta (3.3 Å from the guest)."}, "D": {"energy, eV": 0.35, "form": "The guest lies off the sites, 0.71 Å from the nearest. Empty sites: Ta (0.7 Å from the guest), Ta (2.4 Å from the guest)."}, "E": {"energy, eV": 0.14, "form": "The guest lies off the sites, 1.57 Å from the nearest. Empty sites: Ta (1.6 Å from the guest), Ta (1.6 Å from the guest)."}, "F": {"energy, eV": 3.17, "form": "The guest lies off the sites, 0.82 Å from the nearest. Empty or shared sites: Ta (0.8 Å from the guest), Ta (3.7 Å from the guest), Ta (3.9 Å from the guest). An atom of Ta (2.7 Å from the guest) lies off the sites, 2.1 Å from an atom of N."}, "G": {"energy, eV": 0.58, "form": "The guest is on a site of Ta, 0.53 Å from its centre. Empty site: Ta (3.5 Å from the guest)."}}, "hops": [{"from": "A", "to": "B", "in which": "an atom of N moves 2.24 Å and the guest moves 1.06 Å", "top, eV": 2.82}, {"from": "B", "to": "C", "in which": "an atom of Ta moves 2.99 Å", "top, eV": 3.43}, {"from": "C", "to": "D", "in which": "an atom of Ta moves 2.84 Å", "top, eV": 3.07}, {"from": "D", "to": "E", "in which": "the guest moves 0.99 Å", "top, eV": 0.39}, {"from": "E", "to": "D", "in which": "the guest moves 0.99 Å", "top, eV": 0.39}, {"from": "D", "to": "C", "in which": "an atom of Ta moves 2.84 Å", "top, eV": 3.07}, {"from": "C", "to": "F", "in which": "an atom of Ta moves 1.81 Å", "top, eV": 3.65}, {"from": "F", "to": "G", "in which": "an atom of Ta moves 1.67 Å", "top, eV": 3.42}, {"from": "G", "to": "G", "in which": "the guest moves 3.94 Å", "top, eV": 1.7}, {"from": "G", "to": "F", "in which": "an atom of Ta moves 1.67 Å", "top, eV": 3.42}, {"from": "F", "to": "C", "in which": "an atom of Ta moves 1.81 Å", "top, eV": 3.65}, {"from": "C", "to": "B", "in which": "an atom of Ta moves 2.99 Å", "top, eV": 3.43}, {"from": "B", "to": "A", "in which": "an atom of N moves 2.24 Å and the guest moves 1.06 Å", "top, eV": 2.82}]}, "notes_on_the_results": {"doubts": ["The host's atoms are arranged otherwise in the lowest pair than round the lone vacancy. The other methods take r²SCAN's choice for each, which may itself make their binding energies differ."]}, "run_times": ["r²SCAN relaxation of the perfect supercell, in our DFT code (108 atoms): 62 s on 16 vCPUs (AMD EPYC).", "r²SCAN single points at the full cutoff, on the fine mesh with a search for lower electronic states, and on the coarse mesh, in our DFT code, 9 runs (107 to 108 atoms): 744 to 1,695 s each on 32 vCPUs (AMD EPYC, AMD EPYC 9755, Intel Xeon).", "single points in PBEsol, RPBE, optB86b-vdW, in our DFT code, 4 runs (107 to 108 atoms): 249 to 1,631 s each on 8 vCPUs (AMD EPYC 9755, Intel Xeon).", "relaxations of a reference crystal or molecule in each functional, in our DFT code, 8 runs (1 to 9 atoms): 7 to 70 s each on 8 vCPUs (AMD EPYC).", "a search for forms and paths with the learned potential PET-OMat-S 1.0, which only proposes structures (107 atoms): 1,210 s on 8 vCPUs (AMD EPYC).", "a stretch of the search for the lowest path, which is many r²SCAN relaxations and elastic bands, in our DFT code, 7 runs (107 atoms): 1,460 to 3,305 s each on 16 vCPUs (AMD EPYC, Intel Xeon).", "a search for single sites' forms with the learned potential PET-OMat-S 1.0, which only proposes structures, 2 runs (107 to 108 atoms): 72 to 506 s each on 4 vCPUs (AMD EPYC, Intel Xeon).", "r²SCAN relaxations of one site, in our DFT code, 2 runs (107 to 108 atoms): 233 to 264 s each on 8 vCPUs (AMD EPYC, Intel Xeon)."]}